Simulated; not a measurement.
{"formula": "RbK2NaCl4", "space_group": "Cmcm", "property": "refractive index and optical absorption", "method": {"name": "r²SCAN+rVV10 by independent particles, moved to HSE06's gap, without excitons, local fields, phonons or spin–orbit coupling", "program": "dft", "known_error": "In our tests on 54 crystals with direct gaps over 1.2 eV, it missed the refractive index measured below the gap by 3% on average, while Abbe numbers were about a quarter too high, and absorption near the edge was often only half the measured."}, "notes": ["The onsets rest on HSE06's gap, which is too narrow in such halides, and leave out excitons, which lower a real edge and so take back part of that error. In our tests on five, that gap lay from 1.5 eV under the measured edge of absorption to 0.3 above it.", "The remaining notes are on the crystal's structure and ground state.", "The gap of a halide in r²SCAN+rVV10 is typically 25 to 35% too narrow, by our tests."], "structure": {"cell": {"a": 4.463, "b": 14.819, "c": 14.935}, "sites": [["Rb", "4c", 0, 0.1249, 0.25], ["K", "8f", 0, 0.3698, 0.0471], ["Na", "4c", 0, 0.8619, 0.25], ["Cl", "4a", 0, 0, 0], ["Cl", "4c", 0, 0.4555, 0.25], ["Cl", "8f", 0, 0.2599, 0.6239]], "relaxed_in": "r²SCAN+rVV10", "starting_structure": "a calculated one from the Alexandria database"}, "values": {"refractive_index_at_long_wavelengths": 1.53, "electronic_permittivity": 2.35, "refractive_index_at_589_nm": 1.55, "refractive_index_at_589_nm_by_polarisation": {"along a": 1.55, "along b": 1.55, "along c": 1.54}, "birefringence_at_long_wavelengths": 0.007, "birefringence_at_589_nm": 0.007, "abbe_number": 49, "onset_of_direct_absorption_at_1_per_μm_eV": 6.16, "onset_above_band_gap_eV": 0.06, "onset_of_direct_absorption_at_10_per_μm_eV": 7.13, "direct_absorption_at_589_nm_per_μm": 0, "efficiency_of_an_ideal_solar_cell_0.5_μm_thick_by_direct_absorption_percent": 0.0}, "ground_state": {"method": "r²SCAN+rVV10", "program": "dft", "energy_above_hull_meV_per_atom": 60, "magnetic_order": "none"}, "notes_on_the_results": {"notes": ["Every transition is moved up by 0.75 eV, which makes the least direct gap 6.10 eV, as in HSE06. That is also its band gap.", "The transition across r²SCAN+rVV10's least direct gap, at Γ, is allowed: its Kane energy 2|p|²/m is 1.39 eV, as a mean over polarisations (0.00 along a, 0.00 along b and 4.2 along c). Another strong transition lies only 0.07 eV higher, and isn't counted.", "Some polarisation reaches 1 per μm at 6.12 eV, and at 6.21 eV all of them do, a spread of 0.09 eV. By axis, it is first reached at 6.20 eV along a, 6.21 eV along b and 6.12 eV along c.", "Up to 13 eV, the mean ε₂, smoothed by 0.1 eV, has peaks of 3.4 at 9.2 eV and 2.9 at 11.8 eV."]}, "run_times": {"this_property": ["HSE06 single point with band energies (16 atoms, 12 k-points, bands at 4 k-points): 23 s on 16 vCPUs (Intel Xeon).", "r²SCAN+rVV10 single point with independent-particle optics (16 atoms, 48 k-points, 24-point k-mesh for the optics, 150 bands, k·p interpolation between the k-points): 2.1 min on 4 vCPUs (Intel Xeon).", "r²SCAN+rVV10 single point with independent-particle optics (16 atoms, 48 k-points, 1 k-point for the optics, 47 empty bands): 77 s on 4 vCPUs (Intel Xeon).", "Together these used 20 vCPU-minutes."]}}